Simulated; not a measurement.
{"formula": "Ta2Pd6Pt", "space_group": "C2/m", "property": "plasma frequency and Fermi velocity", "method": {"name": "r²SCAN", "program": "The DFT code and BoltzTraP2 26.3.1", "known_error": "In our tests on 28 metals, its plasma frequencies missed the measured ones by 13% in the median and were mostly too high, most of all in the magnets Fe and FeSn, at 1.7 and 2.6 times the measured."}, "notes": ["BoltzTraP2 interpolated the bands from 1171 irreducible k-points. The sums over the Fermi surface are at 300 K, without spin–orbit coupling. The plasma frequency is Drude's, unscreened. All electrons are taken to have one mean free path λ, which isn't calculated. Correlations that make electrons heavier are left out."], "structure": {"cell": {"a": 11.931, "b": 3.869, "c": 6.319, "beta": 108.59}, "sites": [["Ta", "4i", 0.4399, 0, 0.6774], ["Pd", "4i", 0.104, 0, 0.663], ["Pd", "4i", 0.2205, 0, 0.3375], ["Pd", "4i", 0.3353, 0, 0.9988], ["Pt", "2a", 0, 0, 0]], "relaxed_in": "r²SCAN", "starting_structure": "a calculated one from the Alexandria database"}, "values": {"plasma_frequency_eV": 3.31, "rms_fermi_velocity_1e5_m_per_s": 3.64, "resistivity_times_mean_free_path_1e-16_ohm_m2": 18.2, "lowest_plasma_frequency_eV": 2.85, "highest_plasma_frequency_eV": 3.59, "resistivity_times_mean_free_path_along_best_axis_1e-16_ohm_m2": 15.4, "resistivity_times_mean_free_path_along_worst_axis_1e-16_ohm_m2": 24.4}, "ground_state": {"method": "r²SCAN", "program": "dft", "energy_above_hull_meV_per_atom": 64, "magnetic_order": "none"}, "notes_on_the_results": {"notes": ["The plasma frequency is 3.59 eV at 10° from [10−1], 3.44 along b and 2.85 at 26° from [101], with a root mean square of 3.31. On their own k-mesh, these sums have 0.48 states per eV and atom at the Fermi level.", "The resistivity times λ is 15.4 × 10⁻¹⁶ Ω m² at 10° from [10−1], 17.0 along b and 24.4 at 26° from [101], with a harmonic mean of 18.2."]}, "run_times": {"this_property": ["r²SCAN single point with band energies, 6 runs (9 atoms, 360 k-points): from 11 s (bands at 586 k-points) to 21 s (bands at 585 k-points) on 16 vCPUs, summing to 91 s.", "BoltzTraP2, band interpolation and Boltzmann transport, 3 runs (9 atoms, 6 bands): from 4 s (153 irreducible k-points) to 9 s (1,171 irreducible k-points) on 4 vCPUs (AMD EPYC), summing to 18 s.", "Together these used 25 vCPU-minutes."]}}